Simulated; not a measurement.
{"formula": "Li2CePuCl8", "space_group": "P2/m", "property": "effective masses", "method": {"name": "r²SCAN+U without spin–orbit coupling or phonons, as the bare bands' conductivity masses, averaged over each edge's carriers at 300 K", "program": "The DFT code and BoltzTraP2 26.3.1"}, "notes": ["A carrier's mass is the harmonic mean over directions.", "The distance to the next band is the least at one k-point, among the states within 0.1 eV of the edge.", "A density-of-states mass is that of one band with both spins which would hold as many carriers.", "The moments are held in their order, which a real crystal may have lost at 300 K. Another order, even of nearly the same energy, can halve or double a heavy mass.", "Values are capped at 50 mₑ. A heavier mass is only rough, and the interpolation's noise can make it far too light.", "These masses can depend strongly on the U, and with the same U two codes differed by a quarter in one of our tests. Real carriers in such a crystal may hop as small polarons, which are left out.", "In reality an actinide's 5f bands are much changed by spin–orbit coupling and by correlation, which are left out, so the figures for any edge that is made of them are only a rough guide.", "Coordinates of k are in the reciprocal axes of the conventional cell.", "The remaining notes are on the crystal's structure and ground state.", "A partly filled 5f shell has several states in r²SCAN, and a calculation can end in one that is up to 0.1 eV per atom above the lowest, with another gap and another ranking of the magnetic orders.", "r²SCAN puts the filled 5f levels of plutonium too high and the empty ones too low, so the real gap may be much wider than r²SCAN's, as it was by 1.5 to 2 eV in our tests of three dioxides.", "With spin–orbit coupling a gap in r²SCAN+U is usually too narrow, so it needn't be nearer the real one than the gap without.", "r²SCAN+U can choose the wrong magnetic order, or give one to a crystal that really has none."], "caution": "Some of these results are doubtful; see the notes after them.", "values": {"electron_mass_mₑ": "over 50", "electron_masses_by_direction_mₑ": {"at 3° from the normal to the bc plane": "over 50", "across that direction": "over 50"}, "electron_density_of_states_mass_mₑ": 17, "effective_density_of_conduction_states_at_300_K_per_cm3": 1.8e+21, "conduction_bottom_at": "Γ", "distance_to_the_next_conduction_band_of_its_spin_eV": 0.18, "distance_to_the_conduction_bottom_of_the_other_spin_eV": 1.53, "hole_mass_mₑ": "over 50", "hole_masses_by_direction_mₑ": {"at 9° from [10−1]": "over 50", "at 10° from [101]": "over 50", "along b": "over 50"}, "hole_density_of_states_mass_mₑ": 21, "effective_density_of_valence_states_at_300_K_per_cm3": 2.4e+21, "valence_top_at": "Γ", "distance_to_the_next_valence_band_of_its_spin_eV": 0.12, "distance_to_the_valence_top_of_the_other_spin_eV": 1.99}, "structure": {"cell": {"a": 6.125, "b": 8.425, "c": 6.242, "beta": 90.8}, "sites": [["Li", "2i", 0, 0.2506, 0], ["Ce", "1g", 0.5, 0, 0.5], ["Pu", "1h", 0.5, 0.5, 0.5], ["Cl", "2m", 0.2092, 0, 0.1684], ["Cl", "2n", 0.2119, 0.5, 0.1735], ["Cl", "4o", 0.2721, 0.2529, 0.6823]], "relaxed_in": "r²SCAN+U (U = 1 eV on Ce)", "starting_structure": "a calculated one from the Alexandria database"}, "ground_state": {"method": "r²SCAN+U", "program": "dft", "energy_above_hull_meV_per_atom": 75, "magnetic_order": "ferromagnetic", "kind_of_order_is_decided_in_this_method": false}, "notes_on_the_results": {"notes": ["Electrons, whose edge lies at Γ: 740 mₑ at 3° from the normal to the bc plane and 160 across that direction, with a harmonic mean of 220. Their density-of-states mass, that of one band with both spins which would hold as many carriers as all their valleys do, is 17.4 mₑ. At the edge's own wavevector, the next band of its spin lies 0.34 eV higher. Among the states within 0.1 eV of the edge, that vertical distance falls to about 0.18 eV. The other spin's edge lies about 1.53 eV higher.", "Holes, whose edge lies at Γ: 640 mₑ at 9° from [10−1], 790 at 10° from [101] and 2000 along b, with a harmonic mean of 900. Their density-of-states mass, that of one band with both spins which would hold as many carriers as all their valleys do, is 20.8 mₑ. At the edge's own wavevector, the next band of its spin lies 0.14 eV lower. Among the states within 0.1 eV of the edge, that vertical distance falls to about 0.12 eV. The other spin's edge lies about 1.99 eV lower.", "HSE06 puts the conduction bottom at zone-boundary point k = (0.5, 0, 0), so the electrons' masses may differ from these.", "HSE06 puts the valence top at zone-boundary point k = (0.5, 0, 0), so the holes' masses may differ from these.", "The gap of these bands, 1.08 eV, is well under HSE06's, 3.63, so their edges may be other states than the real ones, or have other shapes.", "The conduction band may be cerium's 4f, which r²SCAN misplaces.", "The remaining notes are on the crystal's structure and ground state.", "The ground state's moments on plutonium are the spins alone, without the orbital moments that spin–orbit coupling brings. The real moments on plutonium, and their order, may be quite different, or they may vanish.", "The magnetic order is undecided, since the runs disagree on how the lowest states rank.", "The magnetic order is in doubt, since the runs that ranked the orders may have filled the orbitals differently."], "on_the_method": {"known_error": "We have no test on magnets or on bands as narrow as its electrons' and holes', whose masses depend strongly on the functional and the U, and whose real carriers often hop as small polarons."}}, "run_times": {"this_property": ["r²SCAN+U single point with band energies, 5 runs (12 atoms, 108 k-points, spin-polarised): from 45 s (bands at 100 k-points) to 94 s (bands at 320 k-points) on 16 vCPUs (Intel Xeon), summing to 5.5 min.", "BoltzTraP2, band interpolation and Boltzmann transport (12 atoms, 6 bands, 130 irreducible k-points): 2 s on 4 vCPUs (AMD EPYC).", "Together these used 88 vCPU-minutes."]}}